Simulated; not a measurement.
{"formula": "C4H4CdN10", "space_group": "Pbcn", "property": "phonon spectrum", "method": {"name": "harmonic phonons by finite displacements in r²SCAN+rVV10", "program": "The DFT code for the forces and phonopy 4.13 for the interpolation, with our own scripts for the force constants and sums", "known_error": "In our tests of r²SCAN on insulators without moments, the highest optical frequency at Γ, without any longitudinal shift, was typically 1.3% from the measured one (91 crystals) and the entropy at 298 K 1.2% (62), with nine in ten within about 6 and 4%, but one soft polar mode was 30% too low."}, "notes": ["The force constants are from frozen waves at 8 distinct wavevectors, on a superlattice that is at least 15 Å across.", "The LO–TO splitting is from Born charges and ε∞ found by perturbation theory with r²SCAN.", "The optical frequencies at Γ are without the shift of the longitudinal modes.", "The sums over the modes are given whether or not the crystal survives to each temperature, and leave out anharmonicity and thermal expansion.", "An instability between the calculated wavevectors could be missed, as could a weak one to a uniform strain.", "The Debye temperature is that of a Debye spectrum with the same mean frequency, and can lie far from the usual one, which rests on the sound waves.", "The dispersion's lines are in the reciprocal axes of the conventional cell, and run from Γ up to the wave that doubles the primitive cell. A point with * is interpolated, which is least sure for the lowest branches, and can make a real mode imaginary. At ζ = 0 the longitudinal modes have their shift for that direction. Only the lowest and the highest modes are listed, and … stands for the rest.", "Wavevectors q are in the reciprocal axes of the conventional cell.", "The remaining notes are on the crystal's structure and ground state.", "The gap in r²SCAN+rVV10 is typically 20 to 30% too narrow, by our tests."], "values": {"has_imaginary_modes": false, "highest_frequency_cm-1": 3597, "optical_frequencies_at_gamma_cm-1": [61, 61, 74, 75, 81, 83, 88, 88, 90, 101, 104, 110, 111, 111, 114, 118, 119, 121, 138, 138, 144, 144, 146, 151, 153, 158, 161, 162, 162, 162, 169, 170, 172, 181, 181, 201, 201, 204, 205, 206, 209, 214, 217, 226, 233, 242, 243, 246, 252, 253, 255, 260, 263, 311, 312, 313, 315, 343, 346, 355, 359, 394, 396, 405, 419, 431, 433, 435, 435, 476, 478, 479, 480, 488, 490, 503, 503, 504, 504, 517, 520, 525, 525, 531, 533, 555, 557, 565, 579, 622, 624, 632, 639, 652, 661, 672, 685, 715, 715, 716, 718, 728, 728, 728, 729, 737, 740, 740, 743, 744, 746, 748, 749, 751, 752, 753, 754, 763, 766, 774, 777, 836, 836, 837, 839, 839, 843, 844, 847, 958, 958, 958, 959, 1061, 1062, 1063, 1063, 1064, 1066, 1066, 1068, 1090, 1099, 1100, 1104, 1115, 1116, 1116, 1120, 1122, 1122, 1129, 1135, 1150, 1151, 1153, 1154, 1154, 1155, 1161, 1169, 1170, 1172, 1175, 1179, 1367, 1369, 1369, 1371, 1372, 1372, 1373, 1375, 1393, 1397, 1400, 1404, 1411, 1412, 1414, 1414, 1450, 1456, 1460, 1462, 1487, 1487, 1489, 1496, 1500, 1511, 1512, 1513, 1567, 1568, 1570, 1572, 1572, 1573, 1576, 1576, 1650, 1650, 1657, 1657, 1659, 1663, 1664, 1668, 3230, 3231, 3232, 3232, 3232, 3233, 3241, 3262, 3593, 3593, 3594, 3594, 3594, 3595, 3595, 3595], "highest_longitudinal_frequency_at_gamma_cm-1": 3596, "frequencies_at_zone_boundary_cm-1": {"q = (1/2, 1/2, 0)": [37, 37, 44, 44, 73, 73, 85, 85, 91, 91, 94, 94, 106, 106, 109, 109, 118, 118, 124, 124, 127, 127, 130, 130, 137, 137, 142, 142, 158, 158, 167, 167, 174, 174, 176, 176, 182, 182, 186, 186, 197, 197, 213, 213, 221, 221, 222, 222, 241, 241, 251, 251, 254, 254, 262, 262, 312, 312, 324, 324, 343, 343, 351, 351, 398, 398, 406, 406, 438, 438, 440, 440, 481, 481, 484, 484, 492, 492, 497, 497, 505, 505, 518, 518, 536, 536, 538, 538, 538, 538, 552, 552, 642, 642, 645, 645, 682, 682, 687, 687, 696, 696, 714, 714, 720, 720, 729, 729, 734, 734, 738, 738, 747, 747, 752, 752, 757, 757, 760, 760, 780, 780, 795, 795, 819, 819, 828, 828, 846, 846, 857, 857, 957, 957, 959, 959, 1062, 1062, 1063, 1063, 1065, 1065, 1066, 1066, 1097, 1097, 1110, 1110, 1113, 1113, 1116, 1116, 1124, 1124, 1130, 1130, 1148, 1148, 1153, 1153, 1159, 1159, 1166, 1166, 1171, 1171, 1179, 1179, 1367, 1367, 1371, 1371, 1371, 1371, 1373, 1373, 1395, 1395, 1404, 1404, 1412, 1412, 1414, 1414, 1453, 1453, 1458, 1458, 1487, 1487, 1492, 1492, 1506, 1506, 1515, 1515, 1566, 1566, 1569, 1569, 1574, 1574, 1584, 1584, 1651, 1651, 1657, 1657, 1660, 1660, 1668, 1668, 3231, 3231, 3232, 3232, 3232, 3232, 3249, 3249, 3593, 3593, 3593, 3593, 3594, 3594, 3597, 3597], "q = (0, 1/2, 0)": [40, 40, 49, 49, 74, 74, 77, 77, 86, 86, 91, 91, 101, 101, 106, 106, 119, 119, 119, 119, 127, 127, 130, 130, 147, 147, 150, 150, 150, 150, 170, 170, 171, 171, 177, 177, 185, 185, 192, 192, 205, 205, 205, 205, 224, 224, 231, 231, 244, 244, 248, 248, 260, 260, 262, 262, 312, 312, 315, 315, 344, 344, 357, 357, 394, 394, 410, 410, 434, 434, 440, 440, 477, 477, 479, 479, 499, 499, 503, 503, 504, 504, 505, 505, 527, 527, 535, 535, 557, 557, 566, 566, 628, 628, 634, 634, 664, 664, 676, 676, 715, 715, 716, 716, 729, 729, 729, 729, 738, 738, 741, 741, 747, 747, 748, 748, 750, 750, 754, 754, 764, 764, 775, 775, 834, 834, 837, 837, 843, 843, 846, 846, 958, 958, 958, 958, 1062, 1062, 1062, 1062, 1064, 1064, 1067, 1067, 1096, 1096, 1105, 1105, 1115, 1115, 1118, 1118, 1122, 1122, 1137, 1137, 1150, 1150, 1154, 1154, 1155, 1155, 1171, 1171, 1171, 1171, 1178, 1178, 1368, 1368, 1370, 1370, 1372, 1372, 1374, 1374, 1395, 1395, 1402, 1402, 1412, 1412, 1413, 1413, 1453, 1453, 1461, 1461, 1487, 1487, 1493, 1493, 1507, 1507, 1512, 1512, 1569, 1569, 1571, 1571, 1574, 1574, 1575, 1575, 1650, 1650, 1657, 1657, 1662, 1662, 1666, 1666, 3231, 3231, 3232, 3232, 3236, 3236, 3265, 3265, 3593, 3593, 3594, 3594, 3595, 3595, 3595, 3595], "q = (0, 0, 1/2)": [48, 48, 56, 56, 73, 73, 78, 78, 84, 84, 88, 88, 89, 89, 100, 100, 114, 114, 125, 125, 129, 129, 138, 138, 143, 143, 148, 148, 158, 158, 161, 161, 174, 174, 178, 178, 196, 196, 201, 201, 203, 203, 206, 206, 209, 209, 225, 225, 247, 247, 249, 249, 254, 254, 255, 255, 316, 316, 319, 319, 344, 344, 348, 348, 396, 396, 404, 404, 438, 438, 443, 443, 481, 481, 483, 483, 500, 500, 500, 500, 506, 506, 508, 508, 525, 525, 531, 531, 553, 553, 563, 563, 642, 642, 642, 642, 683, 683, 683, 683, 705, 705, 711, 711, 716, 716, 717, 717, 736, 736, 738, 738, 746, 746, 747, 747, 759, 759, 759, 759, 779, 779, 784, 784, 823, 823, 826, 826, 851, 851, 852, 852, 958, 958, 958, 958, 1062, 1062, 1064, 1064, 1064, 1064, 1067, 1067, 1106, 1106, 1108, 1108, 1115, 1115, 1115, 1115, 1127, 1127, 1129, 1129, 1150, 1150, 1151, 1151, 1161, 1161, 1162, 1162, 1172, 1172, 1175, 1175, 1368, 1368, 1370, 1370, 1372, 1372, 1372, 1372, 1399, 1399, 1400, 1400, 1413, 1413, 1413, 1413, 1458, 1458, 1464, 1464, 1488, 1488, 1491, 1491, 1507, 1507, 1513, 1513, 1567, 1567, 1573, 1573, 1574, 1574, 1582, 1582, 1655, 1655, 1661, 1661, 1662, 1662, 1664, 1664, 3231, 3231, 3232, 3232, 3243, 3243, 3244, 3244, 3593, 3593, 3594, 3594, 3595, 3595, 3596, 3596], "q = (1/2, 0, 0)": [48, 48, 62, 62, 77, 77, 81, 81, 91, 91, 93, 93, 103, 103, 107, 107, 108, 108, 116, 116, 127, 127, 129, 129, 139, 139, 151, 151, 152, 152, 161, 161, 169, 169, 175, 175, 189, 189, 189, 189, 202, 202, 206, 206, 222, 222, 225, 225, 246, 246, 250, 250, 255, 255, 259, 259, 312, 312, 324, 324, 343, 343, 350, 350, 399, 399, 400, 400, 439, 439, 444, 444, 481, 481, 484, 484, 496, 496, 498, 498, 506, 506, 509, 509, 533, 533, 533, 533, 546, 546, 558, 558, 641, 641, 645, 645, 679, 679, 683, 683, 699, 699, 717, 717, 718, 718, 728, 728, 734, 734, 738, 738, 746, 746, 752, 752, 758, 758, 759, 759, 781, 781, 794, 794, 823, 823, 824, 824, 846, 846, 859, 859, 957, 957, 958, 958, 1062, 1062, 1063, 1063, 1065, 1065, 1067, 1067, 1102, 1102, 1110, 1110, 1114, 1114, 1116, 1116, 1124, 1124, 1129, 1129, 1148, 1148, 1153, 1153, 1158, 1158, 1166, 1166, 1173, 1173, 1177, 1177, 1367, 1367, 1371, 1371, 1372, 1372, 1372, 1372, 1396, 1396, 1404, 1404, 1412, 1412, 1414, 1414, 1454, 1454, 1457, 1457, 1487, 1487, 1492, 1492, 1509, 1509, 1513, 1513, 1568, 1568, 1568, 1568, 1575, 1575, 1584, 1584, 1651, 1651, 1658, 1658, 1659, 1659, 1669, 1669, 3231, 3231, 3232, 3232, 3239, 3239, 3243, 3243, 3593, 3593, 3593, 3593, 3594, 3594, 3596, 3596], "q = (1/2, 0, 1/2)": [55, 55, 55, 55, 72, 72, 72, 72, 93, 93, 93, 93, 109, 109, 109, 109, 112, 112, 112, 112, 128, 128, 128, 128, 141, 141, 141, 141, 158, 158, 158, 158, 172, 172, 172, 172, 195, 195, 195, 195, 208, 208, 208, 208, 216, 216, 216, 216, 249, 249, 249, 249, 260, 260, 260, 260, 314, 314, 314, 314, 350, 350, 350, 350, 403, 403, 403, 403, 435, 435, 435, 435, 479, 479, 479, 479, 500, 500, 500, 500, 506, 506, 506, 506, 530, 530, 530, 530, 565, 565, 565, 565, 630, 630, 630, 630, 670, 670, 670, 670, 716, 716, 716, 716, 729, 729, 729, 729, 744, 744, 744, 744, 747, 747, 747, 747, 751, 751, 751, 751, 775, 775, 775, 775, 836, 836, 836, 836, 844, 844, 844, 844, 958, 958, 958, 958, 1062, 1062, 1062, 1062, 1066, 1066, 1066, 1066, 1101, 1101, 1101, 1101, 1117, 1117, 1117, 1117, 1126, 1126, 1126, 1126, 1152, 1152, 1152, 1152, 1158, 1158, 1158, 1158, 1177, 1177, 1177, 1177, 1369, 1369, 1369, 1369, 1373, 1373, 1373, 1373, 1398, 1398, 1398, 1398, 1413, 1413, 1413, 1413, 1459, 1459, 1459, 1459, 1490, 1490, 1490, 1490, 1509, 1509, 1509, 1509, 1567, 1567, 1567, 1567, 1578, 1578, 1578, 1578, 1655, 1655, 1655, 1655, 1664, 1664, 1664, 1664, 3231, 3231, 3231, 3231, 3242, 3242, 3242, 3242, 3593, 3593, 3593, 3593, 3595, 3595, 3595, 3595], "q = (0, 1/2, 1/2)": [58, 58, 58, 58, 64, 64, 64, 64, 84, 84, 84, 84, 113, 113, 113, 113, 116, 116, 116, 116, 128, 128, 128, 128, 147, 147, 147, 147, 158, 158, 158, 158, 177, 177, 177, 177, 198, 198, 198, 198, 204, 204, 204, 204, 220, 220, 220, 220, 248, 248, 248, 248, 254, 254, 254, 254, 317, 317, 317, 317, 346, 346, 346, 346, 401, 401, 401, 401, 440, 440, 440, 440, 482, 482, 482, 482, 500, 500, 500, 500, 506, 506, 506, 506, 530, 530, 530, 530, 554, 554, 554, 554, 644, 644, 644, 644, 685, 685, 685, 685, 705, 705, 705, 705, 718, 718, 718, 718, 737, 737, 737, 737, 746, 746, 746, 746, 759, 759, 759, 759, 781, 781, 781, 781, 824, 824, 824, 824, 852, 852, 852, 852, 958, 958, 958, 958, 1063, 1063, 1063, 1063, 1066, 1066, 1066, 1066, 1107, 1107, 1107, 1107, 1115, 1115, 1115, 1115, 1128, 1128, 1128, 1128, 1150, 1150, 1150, 1150, 1161, 1161, 1161, 1161, 1174, 1174, 1174, 1174, 1369, 1369, 1369, 1369, 1372, 1372, 1372, 1372, 1399, 1399, 1399, 1399, 1413, 1413, 1413, 1413, 1460, 1460, 1460, 1460, 1490, 1490, 1490, 1490, 1509, 1509, 1509, 1509, 1570, 1570, 1570, 1570, 1576, 1576, 1576, 1576, 1657, 1657, 1657, 1657, 1662, 1662, 1662, 1662, 3232, 3232, 3232, 3232, 3244, 3244, 3244, 3244, 3593, 3593, 3593, 3593, 3596, 3596, 3596, 3596], "q = (1/2, 1/2, 1/2)": [60, 60, 60, 60, 74, 74, 74, 74, 96, 96, 96, 96, 106, 106, 106, 106, 111, 111, 111, 111, 128, 128, 128, 128, 136, 136, 136, 136, 163, 163, 163, 163, 175, 175, 175, 175, 195, 195, 195, 195, 202, 202, 202, 202, 218, 218, 218, 218, 249, 249, 249, 249, 260, 260, 260, 260, 315, 315, 315, 315, 350, 350, 350, 350, 403, 403, 403, 403, 435, 435, 435, 435, 479, 479, 479, 479, 501, 501, 501, 501, 504, 504, 504, 504, 533, 533, 533, 533, 561, 561, 561, 561, 632, 632, 632, 632, 670, 670, 670, 670, 716, 716, 716, 716, 729, 729, 729, 729, 743, 743, 743, 743, 746, 746, 746, 746, 751, 751, 751, 751, 775, 775, 775, 775, 834, 834, 834, 834, 845, 845, 845, 845, 958, 958, 958, 958, 1062, 1062, 1062, 1062, 1066, 1066, 1066, 1066, 1100, 1100, 1100, 1100, 1117, 1117, 1117, 1117, 1126, 1126, 1126, 1126, 1152, 1152, 1152, 1152, 1158, 1158, 1158, 1158, 1177, 1177, 1177, 1177, 1369, 1369, 1369, 1369, 1373, 1373, 1373, 1373, 1398, 1398, 1398, 1398, 1412, 1412, 1412, 1412, 1459, 1459, 1459, 1459, 1490, 1490, 1490, 1490, 1510, 1510, 1510, 1510, 1568, 1568, 1568, 1568, 1577, 1577, 1577, 1577, 1655, 1655, 1655, 1655, 1664, 1664, 1664, 1664, 3232, 3232, 3232, 3232, 3242, 3242, 3242, 3242, 3594, 3594, 3594, 3594, 3595, 3595, 3595, 3595]}, "dispersion_cm-1": {"(ζ, 0, 0)": {"ζ = 0": [0, 0, 0, 61, 61, 75, 77, 81, 83, 88, 88, 90, 101, 104, 110, 111, 113, "…", 3594, 3594, 3594, 3595, 3595, 3595], "ζ = 1/4*": [30, 32, 40, 61, 73, 75, 77, 83, 84, 92, 93, 94, 97, 104, 107, "…", 3594, 3594, 3595, 3595, 3596], "ζ = 1/2": [48, 48, 62, 62, 77, 77, 81, 81, 91, 91, 93, 93, 103, 103, 107, 107, 108, 108, 116, 116, 127, 127, 129, 129, 139, 139, 151, 151, 152, 152, "…", 3243, 3243, 3593, 3593, 3593, 3593, 3594, 3594, 3596, 3596]}, "(0, ζ, 0)": {"ζ = 0": [0, 0, 0, 61, 61, 74, 75, 81, 83, 88, 88, 90, 101, 104, 111, 111, 113, "…", 3594, 3594, 3595, 3595, 3595, 3596], "ζ = 1/4*": [22, 26, 44, 56, 59, 73, 79, 79, 88, 88, 90, 92, 97, 104, 107, "…", 3594, 3594, 3594, 3595, 3595, 3596], "ζ = 1/2": [40, 40, 49, 49, 74, 74, 77, 77, 86, 86, 91, 91, 101, 101, 106, 106, 119, 119, 119, 119, 127, 127, 130, 130, 147, 147, 150, 150, 150, 150, "…", 3265, 3265, 3593, 3593, 3594, 3594, 3595, 3595, 3595, 3595]}, "(0, 0, ζ)": {"ζ = 0": [0, 0, 0, 61, 62, 74, 75, 81, 83, 88, 88, 90, 101, 104, 110, 111, 114, "…", 3593, 3594, 3594, 3595, 3595, 3595, 3595], "ζ = 1/4*": [26, 32, 40, 63, 65, 66, 79, 82, 84, 89, 90, 94, 96, 97, 99, "…", 3594, 3594, 3595, 3595, 3596], "ζ = 1/2": [48, 48, 56, 56, 73, 73, 78, 78, 84, 84, 88, 88, 89, 89, 100, 100, 114, 114, 125, 125, 129, 129, 138, 138, 143, 143, 148, 148, 158, 158, "…", 3244, 3244, 3593, 3593, 3594, 3594, 3595, 3595, 3596, 3596]}}, "density_of_states": {"bin_width_cm-1": 200, "percent_of_modes": [18, 11, 12, 14, 5, 14, 5, 11, 4, 0, 0, 0, 0, 0, 0, 0, 4, 4]}, "mean_frequency_cm-1": 943, "mean_frequency_by_element_cm-1": {"Cd": 116, "C": 964, "N": 709, "H": 1714}, "debye_temperature_of_the_mean_frequency_K": 1809, "widest_gap_cm-1": 1559, "branch_groups": [{"branches": 56, "range_cm-1": [0, 264], "kinetic_energy_percent": {"N": 62, "Cd": 21, "C": 14}}, {"branches": 4, "range_cm-1": [311, 324], "kinetic_energy_percent": {"N": 85}}, {"branches": 4, "range_cm-1": [342, 359], "kinetic_energy_percent": {"N": 77, "C": 17}}, {"branches": 4, "range_cm-1": [393, 419], "kinetic_energy_percent": {"N": 72, "C": 21}}, {"branches": 4, "range_cm-1": [431, 444], "kinetic_energy_percent": {"N": 68, "H": 20, "C": 12}}, {"branches": 20, "range_cm-1": [476, 579], "kinetic_energy_percent": {"N": 50, "H": 39, "C": 11}}, {"branches": 4, "range_cm-1": [622, 645], "kinetic_energy_percent": {"N": 78, "C": 12, "H": 10}}, {"branches": 28, "range_cm-1": [652, 799], "kinetic_energy_percent": {"N": 46, "C": 39, "H": 15}}, {"branches": 8, "range_cm-1": [819, 860], "kinetic_energy_percent": {"N": 49, "H": 42}}, {"branches": 4, "range_cm-1": [957, 959], "kinetic_energy_percent": {"N": 81, "C": 16}}, {"branches": 8, "range_cm-1": [1061, 1068], "kinetic_energy_percent": {"N": 97}}, {"branches": 12, "range_cm-1": [1090, 1139], "kinetic_energy_percent": {"N": 80, "H": 15}}, {"branches": 12, "range_cm-1": [1147, 1182], "kinetic_energy_percent": {"N": 70, "H": 25}}, {"branches": 8, "range_cm-1": [1367, 1375], "kinetic_energy_percent": {"N": 51, "C": 42}}, {"branches": 4, "range_cm-1": [1393, 1404], "kinetic_energy_percent": {"N": 59, "C": 33}}, {"branches": 4, "range_cm-1": [1411, 1414], "kinetic_energy_percent": {"C": 70, "N": 27}}, {"branches": 4, "range_cm-1": [1450, 1468], "kinetic_energy_percent": {"C": 61, "N": 28, "H": 11}}, {"branches": 8, "range_cm-1": [1487, 1515], "kinetic_energy_percent": {"C": 66, "N": 30}}, {"branches": 8, "range_cm-1": [1566, 1588], "kinetic_energy_percent": {"C": 62, "H": 25, "N": 13}}, {"branches": 8, "range_cm-1": [1650, 1669], "kinetic_energy_percent": {"H": 67, "N": 18, "C": 15}}, {"branches": 8, "range_cm-1": [3228, 3267], "kinetic_energy_percent": {"H": 94}}, {"branches": 8, "range_cm-1": [3593, 3597], "kinetic_energy_percent": {"H": 93}}], "zero_point_energy_meV_per_atom": 175.4, "vibrational_free_energy_meV_per_atom": {"50 K": 175, "100 K": 174, "200 K": 169, "298 K": 159, "600 K": 109, "1000 K": 1}, "vibrational_entropy_J_per_K_mol_atoms": {"50 K": 1.0, "100 K": 3.1, "200 K": 7.3, "298 K": 11.1, "600 K": 20.9, "1000 K": 30.6}, "isochoric_heat_capacity_J_per_K_mol_atoms": {"50 K": 1.9, "100 K": 4.4, "200 K": 8.0, "298 K": 10.9, "600 K": 17.1, "1000 K": 20.7}, "isochoric_specific_heat_at_298_K_J_per_g_K": 0.68, "mean_on_site_force_constant_N_per_m": {"Cd": 116, "C": 848, "N": 637, "H": 262}, "rms_displacement_along_one_axis_at_298_K_Å": {"Cd": 0.107, "C": 0.107, "N": 0.117, "H": 0.183}, "rms_displacement_along_one_axis_at_0_K_Å": {"Cd": 0.041, "C": 0.056, "N": 0.061, "H": 0.139}, "rms_displacement_by_axis_at_298_K_Å": {"Cd": {"a": 0.113, "b": 0.087, "c": 0.118}, "C": {"a": 0.116, "b": 0.101, "c": 0.104}, "N": {"a": 0.129, "b": 0.107, "c": 0.114}, "H": {"a": 0.207, "b": 0.171, "c": 0.167}}}, "structure": {"cell": {"a": 7.619, "b": 11.062, "c": 9.328}, "sites": [["Cd", "4c", 0, 0.138, 0.25], ["C", "8d", 0.1346, 0.0946, 0.5992], ["C", "8d", 0.2125, 0.3927, 0.2852], ["N", "8d", 0.0269, 0.0549, 0.4927], ["N", "8d", 0.1219, 0.4149, 0.407], ["N", "8d", 0.1931, 0.027, 0.7111], ["N", "8d", 0.1903, 0.2092, 0.6018], ["N", "8d", 0.2116, 0.2819, 0.2214], ["H", "8d", 0.126, 0.3459, 0.4808], ["H", "8d", 0.1427, 0.4973, 0.4501]], "relaxed_in": "r²SCAN+rVV10", "starting_structure": "a measured one from the Crystallography Open Database"}, "ground_state": {"method": "r²SCAN+rVV10", "program": "dft", "energy_above_hull_meV_per_atom": 155, "magnetic_order": "none"}, "notes_on_the_results": {"notes": ["The zone's boundary is listed only where a wave doubles the cell. The softest mode there has 54% of its kinetic energy on Cd, 34% on N and 11% on C. Cd moves furthest."]}, "run_times": {"this_property": ["r²SCAN+rVV10 single point, 263 runs: from 29 s (76 atoms, 32 k-points) to 3.2 min (152 atoms, 16 k-points) on 16 vCPUs (Intel Xeon), summing to 5.6 h.", "r²SCAN DFPT permittivity and Born charges with their ground state (76 atoms, 36 k-points, further k-points of its own for the field's response): 64 s on 16 vCPUs (Intel Xeon).", "phonopy, phonon spectrum and thermal properties from given force constants (76 atoms): 23 s on 4 vCPUs (AMD EPYC).", "phonopy, phonon density of states from given force constants (76 atoms): 8 s on 4 vCPUs (AMD EPYC).", "phonopy, phonon dispersion from given force constants (76 atoms): 4 s on 4 vCPUs (AMD EPYC).", "Together these used 91 vCPU-hours."]}}